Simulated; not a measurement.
{"formula": "LiTl2AgTe2", "space_group": "Ibam", "property": "effective masses", "method": {"name": "r²SCAN+rVV10 without spin–orbit coupling or phonons, as the bare bands' conductivity masses, averaged over each edge's carriers at 300 K", "program": "The DFT code and BoltzTraP2 26.3.1", "known_error": "Without spin–orbit coupling, masses in compounds of Tl, Pb, Bi, Po or At can be far off, and in our tests on two lead chalcogenides were about four times the measured ones or more."}, "notes": ["A carrier's mass is the harmonic mean over directions.", "The distance to the next band is the least at one k-point, among the states within 0.1 eV of the edge.", "Spin–orbit coupling on its heavy atoms can change the masses markedly.", "Coordinates of k are in the reciprocal axes of the conventional cell.", "The remaining notes are on the crystal's structure and ground state.", "r²SCAN+rVV10 puts Cu's and Ag's filled d levels too high, so such a compound's gap is typically 0.6 to 1.1 eV too narrow, and can close.", "With spin–orbit coupling a gap in r²SCAN+rVV10 is usually too narrow, so it needn't be nearer the real one than the gap without."], "values": {"electron_mass_mₑ": 0.24, "electron_masses_by_direction_mₑ": {"along b": 0.18, "along a": 0.19, "along c": 0.65}, "electron_density_of_states_mass_mₑ": 0.53, "effective_density_of_conduction_states_at_300_K_per_cm3": 9.7e+18, "conduction_bottom_at": "near k = (0.34, 0, 0.01)", "distance_to_the_next_conduction_band_eV": 0.83, "hole_mass_mₑ": 0.51, "hole_masses_by_direction_mₑ": {"along c": 0.28, "along a": 0.62, "along b": 1.3}, "hole_density_of_states_mass_mₑ": 2.2, "effective_density_of_valence_states_at_300_K_per_cm3": 8.1e+19, "valence_top_at": "near k = (0.38, 0, 0.4)", "distance_to_the_next_valence_band_eV": 0.04}, "structure": {"cell": {"a": 6.598, "b": 15.728, "c": 6.585}, "sites": [["Li", "4a", 0, 0, 0.25], ["Tl", "8j", 0.2333, 0.3289, 0], ["Ag", "4b", 0.5, 0, 0.25], ["Te", "8j", 0.2386, 0.1047, 0]], "relaxed_in": "r²SCAN+rVV10", "starting_structure": "a calculated one from the Alexandria database"}, "ground_state": {"method": "r²SCAN+rVV10", "program": "dft", "energy_above_hull_meV_per_atom": 21, "magnetic_order": "none"}, "run_times": {"this_property": ["r²SCAN+rVV10 single point with band energies, 6 runs (12 atoms, 64 k-points): from 9 s (bands at 32 k-points) to 82 s (bands at 246 k-points) on 16 vCPUs, summing to 4.4 min.", "r²SCAN+rVV10 single point with band energies (12 atoms, 64 k-points, bands at 2 k-points): 13 s on 4 vCPUs (Intel Xeon).", "BoltzTraP2, band interpolation and Boltzmann transport (12 atoms, 6 bands, 701 irreducible k-points): 12 s on 4 vCPUs (Intel Xeon).", "Together these used 72 vCPU-minutes."]}}